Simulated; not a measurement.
{"formula": "Cs2HgPdCl6", "space_group": "I4/mmm", "property": "Seebeck coefficient against doping and temperature", "of": {"carriers": "holes"}, "method": {"name": "Boltzmann equation at a constant relaxation time, on HSE06's bands with spin–orbit coupling, as our own script fitted them to its levels and r²SCAN's", "program": "The DFT code and BoltzTraP2 26.3.1", "known_error": "In our only tests with gaps over 1 eV in r²SCAN, on three oxides and TiCoSb, whose gaps reach 2.2 eV, it fell short of all 14 measured coefficients, typically by a third."}, "notes": ["BoltzTraP2 interpolated the bands from 158 k-points that symmetry leaves distinct, and misses further points near the edges by about 1 meV.", "Each mass is that of one parabolic band with as many holes and the same conductivity or Seebeck coefficient.", "The values without an axis are for grains of all orientations side by side.", "While one sign of carrier conducts, the coefficient depends on how the relaxation time changes with energy, and not on its length. The second set of values has scattering in proportion to the density of states, which in doped crystals missed measurements by more, nearly always falling short, and sometimes had the wrong sign.", "The highest power factor is sought among the dopings of 10¹⁷ to 10²¹ per cm³ that give the coefficient the carriers' own sign, and leave the Fermi level within 0.5 eV of the gap.", "Doping only moves the Fermi level in the static crystal's bands, which is crude at 10²¹ per cm³. Phonon drag and polarons are left out, and whether the crystal can be so doped or so heated isn't calculated.", "The remaining notes are on the crystal's structure and ground state.", "In our tests on compounds of Rh, Ir, Pd, Pt or Au with oxygen or a halogen, the gap in r²SCAN+rVV10 was typically 30 to 50% narrower than HSE06's, which may itself be too wide."], "values": {"net_doping_per_cm3": [1e+18, 1e+19, 1e+20, 1e+21], "seebeck_coefficient_microvolt_per_K": {"300 K": [606, 408, 212, 49], "600 K": [673, 475, 277, 95], "900 K": [711, 512, 314, 122]}, "seebeck_coefficient_with_scattering_by_density_of_states_microvolt_per_K": {"300 K": [592, 395, 204, 14], "600 K": [649, 451, 252, 50], "900 K": [678, 480, 280, 85]}, "seebeck_coefficient_by_axis_microvolt_per_K": {"a": {"300 K": [611, 413, 214, 39], "600 K": [666, 468, 268, 75], "900 K": [696, 497, 298, 100]}, "c": {"300 K": [598, 401, 208, 62], "600 K": [683, 484, 288, 119], "900 K": [730, 532, 334, 145]}}, "conductivity_over_relaxation_time_1e18_per_ohm_m_s": {"300 K": [0.018, 0.18, 1.8, 22], "600 K": [0.019, 0.2, 2.0, 20], "900 K": [0.019, 0.19, 1.9, 19]}, "conductivity_over_relaxation_time_by_axis_1e18_per_ohm_m_s": {"a": {"300 K": [0.016, 0.16, 1.6, 19], "600 K": [0.017, 0.17, 1.7, 16], "900 K": [0.016, 0.16, 1.6, 14]}, "c": {"300 K": [0.022, 0.22, 2.2, 28], "600 K": [0.024, 0.24, 2.5, 29], "900 K": [0.026, 0.26, 2.6, 28]}}, "fermi_level_below_the_valence_band_top_eV": {"300 K": [-0.12, -0.06, 0.01, 0.19], "600 K": [-0.28, -0.16, -0.04, 0.17], "900 K": [-0.47, -0.29, -0.1, 0.15]}, "conductivity_mass_in_electron_masses": {"300 K": [1.6, 1.6, 1.5, 1.3], "600 K": [1.4, 1.4, 1.4, 1.4], "900 K": [1.4, 1.4, 1.4, 1.5]}, "seebeck_mass_in_electron_masses": {"300 K": [2.4, 2.4, 2.3, 1.6], "600 K": [2.0, 2.0, 2.0, 1.7], "900 K": [1.8, 1.8, 1.8, 1.5]}, "highest_power_factor_over_relaxation_time_1e10_W_per_m_K2_s": {"300 K": 9.0, "600 K": 21, "900 K": 31}, "doping_at_that_power_factor_per_cm3": {"300 K": 2e+20, "600 K": 4e+20, "900 K": 6e+20}, "seebeck_coefficient_at_that_power_factor_microvolt_per_K": {"300 K": 148, "600 K": 152, "900 K": 168}, "gap_of_these_bands_eV": 2.15}, "structure": {"cell": {"a": 7.387, "c": 10.592}, "sites": [["Cs", "4d", 0, 0.5, 0.25], ["Hg", "2a", 0, 0, 0], ["Pd", "2b", 0, 0, 0.5], ["Cl", "4e", 0, 0, 0.2225], ["Cl", "8h", 0.2775, 0.2775, 0]], "relaxed_in": "r²SCAN+rVV10", "starting_structure": "a measured one from the Crystallography Open Database"}, "ground_state": {"method": "r²SCAN+rVV10", "program": "dft", "energy_above_hull_meV_per_atom": 0, "magnetic_order": "none"}, "notes_on_the_results": {"notes": ["The bands are r²SCAN's, corrected by a fit to HSE06's own levels at 37 k-points. Near the edges the fit misses a point that is left out of it by about 2 meV, on average.", "The bands have a gap of 2.15 eV, against a gap of 1.11 eV in r²SCAN with spin–orbit coupling.", "Within 0.3 eV of their top, the valence bands have maxima at a point near k = (0, 0, 0.19) (2 valleys) and at the zone-boundary point k = (0.5, 0.5, 0.5) (2 valleys, 0.26 eV lower). Here k is in the reciprocal axes of the conventional cell. Valleys with a barrier of under 15 meV between them count as one."]}, "run_times": {"this_property": ["r²SCAN single point, 2 runs (10 atoms): 6 s (3×3×3 k-mesh) and 13 s (5×5×5 k-mesh) on 4 vCPUs (AMD EPYC).", "r²SCAN single point with band energies, 3 runs (10 atoms, 3×3×3 k-mesh): from 8 s (bands at 12 k-points) to 15 s (bands at 37 k-points) on 4 vCPUs (AMD EPYC), summing to 34 s.", "r²SCAN+SOC single point with band energies, 4 runs (10 atoms, 3×3×3 k-mesh): from 10 s (bands at 19 k-points) to 33 s (bands at 107 k-points) on 16 vCPUs (AMD EPYC), summing to 74 s.", "r²SCAN+SOC single point with band energies, 2 runs (10 atoms, 3×3×3 k-mesh): 11 s (bands at 5 k-points) and 12 s (bands at 6 k-points) on 4 vCPUs (AMD EPYC).", "Gaussian-process model of a hybrid's correction to the bands, 3 runs: 1 to 2 s each on 4 vCPUs (AMD EPYC), summing to 4 s.", "HSE06+SOC single point with band energies, 2 runs (10 atoms, 16 k-points, light settings): 67 s (bands at 14 k-points) and 91 s (bands at 18 k-points) on 16 vCPUs (AMD EPYC).", "BoltzTraP2, band interpolation and Boltzmann transport (10 atoms, 6 bands, 158 irreducible k-points): 4 s on 4 vCPUs (AMD EPYC).", "BoltzTraP2, band interpolation and search for valleys (10 atoms, 6 bands, 158 irreducible k-points): 2 s on 4 vCPUs (AMD EPYC).", "Together these used 68 vCPU-minutes."]}}